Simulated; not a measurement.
{"formula": "LaPd2Al10", "space_group": "Fmmm", "property": "Bader charges", "method": {"name": "r²SCAN, with Bader's analysis of the density", "program": "our DFT code", "known_error": "In our tests on over 100 crystals, our DFT code's and VASP's mean charges of an element differed by 0.01 e in the median, and by about 0.3 e at most, in perchlorates, where our DFT code's match a calculation with all the electrons."}, "notes": ["Sites are numbered by element in the order of the structure's list, and are given only where an element's atoms differ by 0.05 e or more.", "A Bader charge is not an oxidation state: in a salt it's usually smaller, and in an alloy it also counts how the atoms share the space.", "Our own script averages the atoms' charges, and gives any maximum of the density on a bond between two like atoms of a non-metal or metalloid to those atoms.", "Electrons between the atoms, as in an electride, count as an atom's unless the density has a maximum there."], "structure": {"cell": {"a": 5.421, "b": 12.528, "c": 13.118}, "sites": [["La", "4a", 0, 0, 0], ["Pd", "8d", 0.25, 0, 0.25], ["Al", "8e", 0.25, 0.25, 0], ["Al", "16m", 0, 0.1095, 0.384], ["Al", "16m", 0, 0.1726, 0.1798]], "relaxed_in": "r²SCAN", "starting_structure": "a calculated one from the Alexandria database"}, "values": {"mean_charges_e": {"La": 1.27, "Pd": -2.18, "Al": 0.31}, "charges_of_unlike_sites_e": {"Al1": -0.17, "Al2": 0.43, "Al3": 0.43}, "mean_basin_volumes_Å3": {"La": 22.1, "Pd": 24.4, "Al": 15.2}}, "ground_state": {"method": "r²SCAN", "program": "our DFT code", "energy_above_hull_meV_per_atom": 60, "magnetic_order": "none"}, "run_times": {"this_property": ["Our DFT code, r²SCAN single point with Bader charges (13 atoms, 384 k-points): 17 s on 16 vCPUs (AMD EPYC)."]}}